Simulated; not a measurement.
{"formula": "ZrTiMn4", "space_group": "C2/m", "property": "Bader charges", "method": {"name": "r²SCAN, with Bader's analysis of the density", "program": "our DFT code", "known_error": "In our tests on over 100 crystals, our DFT code's and VASP's mean charges of an element differed by 0.01 e in the median, and by about 0.3 e at most, in perchlorates, where our DFT code's match a calculation with all the electrons."}, "notes": ["A Bader charge is not an oxidation state: in a salt it's usually smaller, and in an alloy it also counts how the atoms share the space.", "Our own script averages the atoms' charges, and gives any maximum of the density on a bond between two like atoms of a non-metal or metalloid to those atoms.", "Electrons between the atoms, as in an electride, count as an atom's unless the density has a maximum there.", "The remaining notes are on the crystal's structure and ground state.", "A non-collinear magnetic order, of which none was calculated, may be lower.", "r²SCAN can give a metal moments that are too large, or that the real one lacks, and can choose the wrong order.", "r²SCAN's large moments on Mn made several metals' volumes over 5% too large in our tests."], "caution": "The crystal's structure or ground state is in some doubt; see the notes after the results.", "values": {"mean_charges_e": {"Zr": 1.17, "Ti": 1.13, "Mn": -0.58}, "mean_basin_volumes_Å3": {"Zr": 15.6, "Ti": 12.2, "Mn": 16.2}}, "structure": {"cell": {"a": 8.752, "b": 5.193, "c": 8.153, "beta": 90.05}, "sites": [["Zr", "4i", 0.3415, 0, 0.076], ["Ti", "4i", 0.3452, 0, 0.437], ["Mn", "2a", 0, 0, 0], ["Mn", "2c", 0, 0, 0.5], ["Mn", "4i", 0.1728, 0, 0.7419], ["Mn", "8j", 0.0884, 0.2535, 0.2586]], "relaxed_in": "r²SCAN", "starting_structure": "a calculated one from the Materials Project"}, "ground_state": {"method": "r²SCAN", "program": "our DFT code", "energy_above_hull_meV_per_atom": 9, "magnetic_order": "antiferromagnetic"}, "notes_on_the_results": {"notes": ["The remaining notes are on the crystal's structure and ground state.", "The crystal's relaxation began in space group P-3m1 with 12 atoms in the primitive cell, and didn't keep that symmetry.", "Against the structure on which the magnetic orders were first compared, the lowest one's relaxation strains the crystal by up to 2.7% and shifts atoms by up to 0.13 Å."]}, "run_times": {"this_property": ["Our DFT code, r²SCAN single point with Bader charges (24 atoms, 240 k-points, spin-polarised): 1.8 min on 16 vCPUs (AMD EPYC)."]}}